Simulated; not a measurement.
{"formula": "MgAlCrO4", "space_group": "Imma", "property": "electric field gradients and quadrupole couplings", "method": {"name": "r²SCAN+U (U = 1 eV on Cr)", "program": "dft", "known_error": "In our tests on 74 crystals, none a known magnet or with a U, 83 quadrupole couplings lay typically 10% from the measured ones, but small ones can be far off, and in four salts with nearly degenerate d orbitals Fe's Mössbauer splittings were mostly 1.6 to 3 times too large."}, "notes": ["The gradients are for atoms at rest. Vzz is the tensor's principal value of largest size. A coupling is the size of eQVzz/h, for the isotope's tabulated quadrupole moment Q (Stone, IAEA, INDC(NDS)-0833, 2021). A site's number counts its element's sites in the structure's order.", "The gradients are those of the magnetic state, whose order, uneven filling of the orbitals or slight distortion can give a site a gradient or an asymmetry that the structure's symmetry forbids. Where it makes a site's atoms differ, the largest is given. An NQR line leaves out the hyperfine field of that order, which would split it.", "The remaining notes are on the crystal's structure and ground state.", "In our tests on oxides, the gap in r²SCAN with a U missed measured ones by 0.5 eV on average, and was about as often too wide as too narrow.", "r²SCAN+U can choose the wrong magnetic order, or give one to a crystal that really has none."], "caution": "Some of these results are doubtful; see the notes after them.", "structure": {"cell": {"a": 5.765, "b": 5.825, "c": 8.265}, "sites": [["Mg", "4e", 0, 0.25, 0.6254], ["Al", "4c", 0.25, 0.25, 0.25], ["Cr", "4a", 0, 0, 0], ["O", "8h", 0, 0.0296, 0.2412], ["O", "8i", 0.2331, 0.25, 0.0198]], "relaxed_in": "r²SCAN+U (U = 1 eV on Cr)", "starting_structure": "a calculated one, made by putting other elements into a structure from the Materials Project or the Crystallography Open Database and relaxing it with the learned potential PET-OMat"}, "values": {"sites": {"Mg": {"Vzz_1e21_V_per_m2": 0.38, "asymmetry": 0.29, "isotope": "25Mg", "quadrupole_coupling_size_MHz": 1.84, "highest_NQR_line_MHz": 0.543}, "Al": {"Vzz_1e21_V_per_m2": -0.69, "asymmetry": 0.87, "Vzz_axis": "at 36° to its shortest bond (to O)", "isotope": "27Al", "quadrupole_coupling_size_MHz": 2.43, "highest_NQR_line_MHz": 0.657}, "Cr": {"Vzz_1e21_V_per_m2": -1.36, "asymmetry": 0.93, "isotope": "53Cr", "quadrupole_coupling_size_MHz": 4.95, "highest_NQR_line_MHz": 2.81}, "O1": {"Vzz_1e21_V_per_m2": 1.28, "asymmetry": 0.99, "isotope": "17O", "quadrupole_coupling_size_MHz": 0.792, "highest_NQR_line_MHz": 0.21}, "O2": {"Vzz_1e21_V_per_m2": -1.54, "asymmetry": 0.43, "isotope": "17O", "quadrupole_coupling_size_MHz": 0.954, "highest_NQR_line_MHz": 0.277}}}, "ground_state": {"method": "r²SCAN+U", "program": "dft", "energy_above_hull_meV_per_atom": 2, "magnetic_order": "antiferromagnetic"}, "notes_on_the_results": {"notes": ["By Löwdin's projections, Al's p orbital along the axis of Vzz holds 0.46 electrons, and the two across it 0.45 each on average. These counts move charge from anions to cations, so they compare only between sites with like neighbours, and to about 0.03 electron. In our tests an imbalance of under 0.2 electron followed the gradient poorly.", "Where the asymmetry is near 1, Vzz's sign and axis say little."]}, "run_times": {"this_property": ["r²SCAN+U single point with electric field gradients (28 atoms, 150 k-points, spin-polarised): 28 s on 16 vCPUs (AMD EPYC).", "r²SCAN+U single point (28 atoms, 150 k-points, spin-polarised): 35 s on 16 vCPUs (AMD EPYC).", "Together these used 17 vCPU-minutes."]}}